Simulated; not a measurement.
{"series": "Core levels of the products of the adsorption of the methylaluminium chlorides on bare W(110)", "what_changes": "the number of Cl", "about": "These values are gathered from the members' own records, and the series may have further members that aren't given here. A pair of members is compared in the methods that have both. The methods disagree on it if two put it in opposite orders, each by more than any stated margin, and it's otherwise too close to tell if one is within that margin. Signs are counted likewise. A percentage is null where the mean size is within the margin. Agreement between methods doesn't show that they're right.", "quantities": [{"quantity": "Al 2p3/2 binding energy from the Fermi level, in eV", "methods_and_checks": ["Plane-wave PAW DFT in VASP 6.6.1, as the difference of total energies with and without a core hole, corrected on a surface for the hole's periodic images. Each functional takes the same structure, which r²SCAN+rVV10 in our DFT code relaxed, mostly from a learned potential's proposal. Each element's binding energies are tied to one measured line, so the functionals' agreement on their size shows little, and it's their changes between members that test them. The runs have a frozen core, and on our test molecules r²SCAN's 2p shifts of Al, Si, P and S were on average 6 to 7% larger than all-electron PySCF's, by up to 0.6 eV, and some metals' were off by as large a share or more. A small shift whose initial- and final-state parts nearly cancel can be off by a larger one. A member with unlike atoms of an element gives the sort that its note names. Unless the quantity names an element, that atom can be of another element from one member to the next, as the one that binds comes first. Outside metals each face has its own zero, its vacuum level, so a change of binding energy between faces includes that of their potentials, and spectra wouldn't show it as it stands. Members can differ in their site and coverage, and their own records have the known errors."], "members": [{"member": "AlMe3", "note": "2p3/2 of Al in CH3Al, bonded to C, and to 4 W of the surface; its sort is unchecked against measurements", "r²SCAN": 71.83, "RPBE": 71.94, "PBEsol": 71.99}, {"member": "AlMe2Cl", "note": "2p3/2 of Al in C2H6Al, bonded to 2 C, and to 4 W of the surface; its sort is unchecked against measurements", "r²SCAN": 72.23, "RPBE": 72.31, "PBEsol": 72.31}, {"member": "AlCl3", "note": "2p3/2 of Al in AlCl, bonded to Cl, and to 4 W of the surface; its sort is unchecked against measurements", "r²SCAN": 72.45, "RPBE": 72.52, "PBEsol": 72.56}], "agreement": {"margin": 0.1, "all methods": {"on_each_member's_sign": {"agree": 3, "disagree": 0}, "on_each_pair's_order": {"agree": 3, "disagree": 0}}, "RPBE against r²SCAN": {"on_each_member's_sign": {"agree": 3, "disagree": 0}, "on_each_pair's_order": {"agree": 3, "disagree": 0}, "mean_difference": 0.0867, "mean_absolute_difference_as_percent_of_the_mean_size": 0.1, "mean_absolute_difference_in_changes_between_members_as_percent_of_their_mean_size": 6.5}, "PBEsol against r²SCAN": {"on_each_member's_sign": {"agree": 3, "disagree": 0}, "on_each_pair's_order": {"agree": 3, "disagree": 0}, "mean_difference": 0.117, "mean_absolute_difference_as_percent_of_the_mean_size": 0.2, "mean_absolute_difference_in_changes_between_members_as_percent_of_their_mean_size": 12.9}}}, {"quantity": "shift of the named atom's line from the free molecule's, in eV", "methods_and_checks": ["Plane-wave PAW DFT in VASP 6.6.1, as the difference of total energies with and without a core hole, corrected on a surface for the hole's periodic images. Each functional takes the same structure, which r²SCAN+rVV10 in our DFT code relaxed, mostly from a learned potential's proposal. Each element's binding energies are tied to one measured line, so the functionals' agreement on their size shows little, and it's their changes between members that test them. The runs have a frozen core, and on our test molecules r²SCAN's 2p shifts of Al, Si, P and S were on average 6 to 7% larger than all-electron PySCF's, by up to 0.6 eV, and some metals' were off by as large a share or more. A small shift whose initial- and final-state parts nearly cancel can be off by a larger one. A member with unlike atoms of an element gives the sort that its note names. Unless the quantity names an element, that atom can be of another element from one member to the next, as the one that binds comes first. Outside metals each face has its own zero, its vacuum level, so a change of binding energy between faces includes that of their potentials, and spectra wouldn't show it as it stands. Members can differ in their site and coverage, and their own records have the known errors."], "members": [{"member": "AlMe3", "note": "2p3/2 of Al in CH3Al, bonded to C, and to 4 W of the surface; counted from free AlMe3's Al bonded to 3 C; its sort is unchecked against measurements", "r²SCAN": -2.59, "RPBE": -2.66, "PBEsol": -2.41}, {"member": "AlMe2Cl", "note": "2p3/2 of Al in C2H6Al, bonded to 2 C, and to 4 W of the surface; counted from free AlMe2Cl's Al bonded to 2 C and Cl; its sort is unchecked against measurements", "r²SCAN": -3.3, "RPBE": -3.34, "PBEsol": -3.14}, {"member": "AlCl3", "note": "2p3/2 of Al in AlCl, bonded to Cl, and to 4 W of the surface; counted from free AlCl3's Al bonded to 3 Cl; its sort is unchecked against measurements", "r²SCAN": -5.27, "RPBE": -5.19, "PBEsol": -4.93}], "agreement": {"margin": 0.1, "all methods": {"on_each_member's_sign": {"agree": 3, "disagree": 0}, "on_each_pair's_order": {"agree": 3, "disagree": 0}}, "RPBE against r²SCAN": {"on_each_member's_sign": {"agree": 3, "disagree": 0}, "on_each_pair's_order": {"agree": 3, "disagree": 0}, "mean_difference": -0.01, "mean_absolute_difference_as_percent_of_the_mean_size": 1.7, "mean_absolute_difference_in_changes_between_members_as_percent_of_their_mean_size": 5.6}, "PBEsol against r²SCAN": {"on_each_member's_sign": {"agree": 3, "disagree": 0}, "on_each_pair's_order": {"agree": 3, "disagree": 0}, "mean_difference": 0.227, "mean_absolute_difference_as_percent_of_the_mean_size": 6.1, "mean_absolute_difference_in_changes_between_members_as_percent_of_their_mean_size": 6.7}}}, {"quantity": "C 1s binding energy from the Fermi level, in eV", "methods_and_checks": ["Plane-wave PAW DFT in VASP 6.6.1, as the difference of total energies with and without a core hole, corrected on a surface for the hole's periodic images. Each functional takes the same structure, which r²SCAN+rVV10 in our DFT code relaxed, mostly from a learned potential's proposal. Each element's binding energies are tied to one measured line, so the functionals' agreement on their size shows little, and it's their changes between members that test them. The runs have a frozen core, and on our test molecules r²SCAN's 2p shifts of Al, Si, P and S were on average 6 to 7% larger than all-electron PySCF's, by up to 0.6 eV, and some metals' were off by as large a share or more. A small shift whose initial- and final-state parts nearly cancel can be off by a larger one. A member with unlike atoms of an element gives the sort that its note names. Unless the quantity names an element, that atom can be of another element from one member to the next, as the one that binds comes first. Outside metals each face has its own zero, its vacuum level, so a change of binding energy between faces includes that of their potentials, and spectra wouldn't show it as it stands. Members can differ in their site and coverage, and their own records have the known errors."], "members": [{"member": "AlMe3", "note": "1s of C in CH3, bonded to 3 H, and to 3 W of the surface; its sort is unchecked against measurements", "r²SCAN": 284.35, "RPBE": 284.42, "PBEsol": 284.47}, {"member": "AlMe2Cl", "note": "1s of C in C2H6Al, bonded to 3 H and Al, and to W of the surface; its sort is unchecked against measurements", "r²SCAN": 283.37, "RPBE": 283.46, "PBEsol": 283.5}], "agreement": {"margin": 0.1, "all methods": {"on_each_member's_sign": {"agree": 2, "disagree": 0}, "on_each_pair's_order": {"agree": 1, "disagree": 0}}, "RPBE against r²SCAN": {"on_each_member's_sign": {"agree": 2, "disagree": 0}, "on_each_pair's_order": {"agree": 1, "disagree": 0}, "mean_difference": 0.08, "mean_absolute_difference_as_percent_of_the_mean_size": 0.0, "mean_absolute_difference_in_changes_between_members_as_percent_of_their_mean_size": 2.0}, "PBEsol against r²SCAN": {"on_each_member's_sign": {"agree": 2, "disagree": 0}, "on_each_pair's_order": {"agree": 1, "disagree": 0}, "mean_difference": 0.125, "mean_absolute_difference_as_percent_of_the_mean_size": 0.0, "mean_absolute_difference_in_changes_between_members_as_percent_of_their_mean_size": 1.0}}}, {"quantity": "shift from the substrate's own line, of a surface atom that the species has changed, in eV", "methods_and_checks": ["Plane-wave PAW DFT in VASP 6.6.1, as the difference of total energies with and without a core hole, corrected on a surface for the hole's periodic images. Each functional takes the same structure, which r²SCAN+rVV10 in our DFT code relaxed, mostly from a learned potential's proposal. Each element's binding energies are tied to one measured line, so the functionals' agreement on their size shows little, and it's their changes between members that test them. The runs have a frozen core, and on our test molecules r²SCAN's 2p shifts of Al, Si, P and S were on average 6 to 7% larger than all-electron PySCF's, by up to 0.6 eV, and some metals' were off by as large a share or more. A small shift whose initial- and final-state parts nearly cancel can be off by a larger one. A member with unlike atoms of an element gives the sort that its note names. Unless the quantity names an element, that atom can be of another element from one member to the next, as the one that binds comes first. Outside metals each face has its own zero, its vacuum level, so a change of binding energy between faces includes that of their potentials, and spectra wouldn't show it as it stands. Members can differ in their site and coverage, and their own records have the known errors."], "members": [{"member": "AlMe3", "note": "4f7/2 of surface W bonded to 10 W, and to C of the species; its sort is unchecked against measurements", "r²SCAN": -0.18, "RPBE": -0.18, "PBEsol": -0.17}, {"member": "AlMe2Cl", "note": "4f7/2 of surface W bonded to 10 W, and to Cl and Al of the species; its sort is unchecked against measurements", "r²SCAN": -0.15, "RPBE": -0.13, "PBEsol": -0.12}, {"member": "AlCl3", "note": "4f7/2 of surface W bonded to 10 W, and to Cl of the species; its sort is unchecked against measurements", "r²SCAN": -0.15, "RPBE": -0.14, "PBEsol": -0.13}], "agreement": {"margin": 0.1, "all methods": {"on_each_member's_sign": {"agree": 3, "disagree": 0}, "on_each_pair's_order": {"agree": 0, "disagree": 0, "too_close_to_tell": 3}}, "RPBE against r²SCAN": {"on_each_member's_sign": {"agree": 3, "disagree": 0}, "on_each_pair's_order": {"agree": 0, "disagree": 0, "too_close_to_tell": 3}, "mean_difference": 0.01, "mean_absolute_difference_as_percent_of_the_mean_size": 6.2, "mean_absolute_difference_in_changes_between_members_as_percent_of_their_mean_size": null}, "PBEsol against r²SCAN": {"on_each_member's_sign": {"agree": 3, "disagree": 0}, "on_each_pair's_order": {"agree": 0, "disagree": 0, "too_close_to_tell": 3}, "mean_difference": 0.02, "mean_absolute_difference_as_percent_of_the_mean_size": 12.5, "mean_absolute_difference_in_changes_between_members_as_percent_of_their_mean_size": null}}}, {"quantity": "Cl 2p3/2 binding energy from the Fermi level, in eV", "methods_and_checks": ["Plane-wave PAW DFT in VASP 6.6.1, as the difference of total energies with and without a core hole, corrected on a surface for the hole's periodic images. Each functional takes the same structure, which r²SCAN+rVV10 in our DFT code relaxed, mostly from a learned potential's proposal. Each element's binding energies are tied to one measured line, so the functionals' agreement on their size shows little, and it's their changes between members that test them. The runs have a frozen core, and on our test molecules r²SCAN's 2p shifts of Al, Si, P and S were on average 6 to 7% larger than all-electron PySCF's, by up to 0.6 eV, and some metals' were off by as large a share or more. A small shift whose initial- and final-state parts nearly cancel can be off by a larger one. A member with unlike atoms of an element gives the sort that its note names. Unless the quantity names an element, that atom can be of another element from one member to the next, as the one that binds comes first. Outside metals each face has its own zero, its vacuum level, so a change of binding energy between faces includes that of their potentials, and spectra wouldn't show it as it stands. Members can differ in their site and coverage, and their own records have the known errors."], "members": [{"member": "AlMe2Cl", "note": "2p3/2 of Cl, bonded to 3 W of the surface; its sort is unchecked against measurements", "r²SCAN": 199.65, "RPBE": 199.7, "PBEsol": 199.73}, {"member": "AlCl3", "note": "2p3/2 of Cl, bonded to 3 W of the surface; its sort is unchecked against measurements", "r²SCAN": 199.61, "RPBE": 199.66, "PBEsol": 199.7}], "agreement": {"margin": 0.1, "all methods": {"on_each_member's_sign": {"agree": 2, "disagree": 0}, "on_each_pair's_order": {"agree": 0, "disagree": 0, "too_close_to_tell": 1}}, "RPBE against r²SCAN": {"on_each_member's_sign": {"agree": 2, "disagree": 0}, "on_each_pair's_order": {"agree": 0, "disagree": 0, "too_close_to_tell": 1}, "mean_difference": 0.05, "mean_absolute_difference_as_percent_of_the_mean_size": 0.0, "mean_absolute_difference_in_changes_between_members_as_percent_of_their_mean_size": null}, "PBEsol against r²SCAN": {"on_each_member's_sign": {"agree": 2, "disagree": 0}, "on_each_pair's_order": {"agree": 0, "disagree": 0, "too_close_to_tell": 1}, "mean_difference": 0.085, "mean_absolute_difference_as_percent_of_the_mean_size": 0.0, "mean_absolute_difference_in_changes_between_members_as_percent_of_their_mean_size": null}}}]}